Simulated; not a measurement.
{"subject": "a clean grain boundary", "material": "Zr (hcp)", "boundary": "(20-21)[1-210] symmetric tilt boundary", "method": "Plane-wave PAW DFT in our DFT code, at 0 K, without vibrations or spin–orbit coupling. The cell is a periodic bicrystal of 40 atoms, with two equivalent boundaries about 14 Å apart. r²SCAN relaxed its atoms (to 0.01 eV/Å, from a shaken start in place of the program's test for saddles) and its third vector, with the other two held at r²SCAN's bulk lattice. The boundary's energy is the bicrystal's excess over the perfect crystal, on the same k-points in the plane. The work of separation is the energy to part one boundary into two faces in the same repeat, so it has no plastic work and no larger reconstruction. The faces are as the cut leaves them, and may keep part of the boundary. r²SCAN relaxed the faces on a coarser mesh, and their energy is on the bicrystal's. The values in PBEsol and RPBE are single points on r²SCAN's structures, scaled evenly to each method's own bulk volume. The bicrystal's mesh has 96 k-points, a Gaussian smearing of 0.15 eV is extrapolated to none, and the smooth cutoff's middle is 450 eV in r²SCAN, 450 eV in PBEsol and 450 eV in RPBE. The search for lower electronic states was on for these energies.", "search": "Potentials only proposed the structures. 2,520 trials, many with annealing, varied the grains' slide and the boundary's number of atoms, in repeats of up to 3 coincidence cells. Most ran on the learned potential NEP89, and the learned potential PET-MAD ranked the best. The first two searches, which were independent, ended on the same energy. r²SCAN relaxed 2 candidates, and this is the lowest that ended soundly, or the simplest within 0.003 J/m² plus 0.7% of it. The cut is the weakest that the potential found among 19 flat and wavy ones.", "lab_check": "This sort missed its lab check, of clean boundaries in metals. The median of three of our higher-energy boundaries stood for a polycrystal. The energies were measured hot, and ours are at 0 K. Works of separation are unchecked.", "our_tests": "These are of samples from all our crystals. Of 62 boundaries searched again, about three times as long and from other seeds, 4 fell by 3 to 5% in energy and no other by over 1%. In 30, grains 1.7 times as thick changed the energy by 1.3% on average (at most 6.5%), and the excess volume by 0.03 Å (10% of its mean). Relaxing 13 again, with no symmetry and the program's own tolerances and test for saddles, left 12 within 0.5%, while one grain of the other transformed. On six, VASP's r²SCAN was within 3% of our DFT code's in the work of separation, and in the energy within 4%, or 0.003 J/m² for a twin of 0.02.", "doubts": ["In our r²SCAN single points the ω phase lies about 15 meV an atom below hcp, so an ω-like core would be favoured."], "geometry": {"relation": "The upper grain is the lower one turned by 180° about the boundary's normal.", "disorientation_deg": 30, "lower_grain's_directions": {"x": "[1-210]", "y": "[10-1-4]"}, "r²SCAN_lattice_constants_A": [3.245, 3.245, 5.154], "in_series": ["symmetric tilt about [1-210], at 150° (the tilt angle, which is 0° on (0001))", "twins by 180° about the boundary's normal"]}, "boundary_energy_J_m2": {"r²SCAN": 0.397, "PBEsol": 0.308, "RPBE": 0.347}, "work_of_separation_J_m2": {"r²SCAN": 3.13, "PBEsol": 3.33, "RPBE": 2.74}, "agreement": "The methods agree on the sign of the boundary's energy, and span 22% of r²SCAN's value. The methods agree on the sign of the work of separation, and span 19% of r²SCAN's value.", "r²SCAN_plain_faces": {"about": "r²SCAN relaxed the perfect crystal's slab, 14 Å thick or more and in its smallest repeat, at the flat cut on this plane that the potential found weakest. Where the grains' planes differ, it's the mean of their two slabs. The work to those faces is the work of that cleaving less the boundary's energy.", "work_of_cleaving_the_perfect_crystal_J_m2": 3.52, "work_of_separation_to_those_faces_J_m2": 3.12}, "r²SCAN_form": {"about": "A bond joins atoms within 3.9 Å. An atom is disturbed if its nearest shells, of twelve or more atoms, lie, as a root mean square, over a tenth of the shortest bond from their places in either grain. A hole's radius is the distance from its middle to the nearest nucleus. Counts are for one boundary.", "excess_volume_A3_per_A2": -0.04, "repeat_in_coincidence_cells": 1, "repeat's_area_A2": 34.7, "the_boundary's_plane_is": "a glide plane", "disturbed_atoms_per_nm2": 11.5, "net_bonds_missing_per_nm2": -2.9, "bonds_cut_in_separation_per_nm2": 37.5, "shortest_distances_A": {"bicrystal": {"Zr–Zr": 2.96}, "bulk": {"Zr–Zr": 3.19}}, "roomiest_hole's_radius_A": {"bicrystal": 2.25, "bulk": 2.27}}, "r²SCAN_sites": {"about": "The 6 most disturbed of the boundary's unlike sites, and then the bulk's.", "columns": ["element", "height_over_the_boundary_A", "in_each_repeat", "bonds", "shortest_bond_A", "mean_bond_A", "voronoi_volume_A3"], "rows": [["Zr", 0.68, 2, 12, 2.96, 3.23, 22.9], ["Zr", 0.65, 2, 13, 3.08, 3.31, 24.3], ["Zr", 2.15, 2, 12, 2.96, 3.22, 23.3], ["Zr", 1.96, 2, 12, 2.98, 3.22, 23.4], ["Zr", 3.29, 2, 12, 3.03, 3.21, 23.3], ["Zr", 3.46, 2, 12, 3.07, 3.23, 23.6], ["Zr", "bulk", null, 12, 3.19, 3.22, 23.5]]}, "r²SCAN_structure": {"about": "The relaxed bicrystal, in Cartesian Å. One boundary lies at z = 13.52, and the other at about 0.", "cell": [[3.245, 0.0, 0.0], [-1.623, 10.684, 0.0], [0.0, 0.0, 27.032]], "atoms": ["Zr -1.56 10.38 0.65", "Zr 0.05 7.69 0.68", "Zr 0.55 2.70 1.96", "Zr 2.14 5.38 2.15", "Zr 1.95 8.43 3.29", "Zr 1.98 0.44 3.46", "Zr 2.08 3.44 4.65", "Zr 0.45 6.17 4.84", "Zr 0.36 9.14 5.98", "Zr 0.37 1.18 6.17", "Zr 0.44 4.16 7.35", "Zr 2.07 6.88 7.53", "Zr -1.26 9.86 8.67", "Zr 1.98 1.90 8.87", "Zr 2.07 4.90 10.05", "Zr 0.49 7.60 10.22", "Zr 0.29 10.64 11.37", "Zr 0.26 2.64 11.55", "Zr -0.86 8.34 12.83", "Zr 0.75 5.65 12.86", "Zr 3.18 0.31 14.17", "Zr 1.57 3.00 14.20", "Zr 1.07 7.98 15.48", "Zr -0.52 5.30 15.66", "Zr -0.32 2.25 16.81", "Zr -0.36 10.24 16.98", "Zr -0.45 7.24 18.16", "Zr 1.17 4.52 18.36", "Zr 1.26 1.54 19.50", "Zr 1.25 9.50 19.68", "Zr 1.18 6.52 20.87", "Zr -0.45 3.80 21.05", "Zr 2.88 0.82 22.19", "Zr -0.36 8.78 22.39", "Zr -0.45 5.78 23.57", "Zr 1.13 3.09 23.74", "Zr 1.33 0.04 24.88", "Zr 1.36 8.05 25.07", "Zr 2.48 2.35 26.35", "Zr 0.87 5.03 26.38"]}, "notes_on_the_results": {"doubts": ["In r²SCAN and RPBE the cleaved cell is spin-polarised."]}, "run_times": ["search for the boundary's low forms, on the learned potential NEP89 (in LAMMPS) and the learned potential PET-MAD, 2 runs: 326 to 375 s each on 16 vCPUs (Intel Xeon).", "r²SCAN relaxation of the bulk, in our DFT code (2 atoms): 30 s on 16 vCPUs (AMD EPYC).", "r²SCAN relaxation of one form of the boundary, with single points of it and of the perfect crystal, in our DFT code, 2 runs (40 atoms): 189 to 314 s each on 16 vCPUs (AMD EPYC 9755, Intel Xeon 6975P-C).", "r²SCAN single points of the bicrystal and the perfect crystal, in our DFT code (40 atoms): 1,385 s on 16 vCPUs (AMD EPYC 9755).", "search for the weakest cut, on the learned potential PET-MAD (40 atoms): 59 s on 16 vCPUs (AMD EPYC).", "r²SCAN relaxation and single point of the cleaved cell, in our DFT code (40 atoms): 3,376 s on 16 vCPUs (AMD EPYC).", "PBEsol relaxation of the bulk, in our DFT code (2 atoms): 18 s on 16 vCPUs (AMD EPYC).", "PBEsol single points of the bicrystal and the perfect crystal, in our DFT code (40 atoms): 468 s on 16 vCPUs (AMD EPYC 9755).", "PBEsol single point of the cleaved cell, in our DFT code (40 atoms): 473 s on 16 vCPUs (Intel Xeon).", "RPBE relaxation of the bulk, in our DFT code (2 atoms): 19 s on 16 vCPUs (AMD EPYC).", "RPBE single points of the bicrystal and the perfect crystal, in our DFT code (40 atoms): 465 s on 16 vCPUs (Intel Xeon).", "RPBE single point of the cleaved cell, in our DFT code (40 atoms): 2,124 s on 16 vCPUs (AMD EPYC).", "search for the perfect crystal's weakest flat cut, on the learned potential PET-MAD (22 atoms): 16 s on 8 vCPUs (AMD EPYC).", "r²SCAN relaxation and single point of the cleaved cell, in our DFT code (22 atoms): 5,309 s on 8 vCPUs (AMD EPYC 9755)."]}